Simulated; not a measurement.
{"formula": "Hf2RhCu", "space_group": "P4/mmm", "property": "relaxed structure and formation energy", "method": {"name": "r²SCAN", "program": "dft", "known_error": "On alloys and other crystals with few anions or none in our tests, it missed measured formation enthalpies by 0.05 eV per atom and volumes by 1.5% on average. Its competing phases and elements may have used any of our builds. Put on one zero, their energies agreed within 0.13 meV per atom in nine of ten, but about one magnetic run in fifty ended in another state."}, "notes": ["A learned potential took the relaxation's first steps, and DFT finished it. No distortion of lower symmetry was looked for, except any that an order of spins or orbitals brings, so the crystal may be unstable against one.", "The values with spin–orbit coupling rest on a further run, with no atom moved. All the others leave it out.", "The hull is built from a list of measured and predicted phases of these elements, in the same method. Most of those were relaxed by a learned potential and then loosely by DFT, which in a few left the potential's cell as it was.", "In our tests the cohesive energies of 22 transition metals missed by 0.4 eV per atom on average, and a compound carries its elements' errors in proportion.", "The states at the Fermi level are averaged over about 0.1 eV.", "The formation energy is relative to hcp Hf, fcc Rh and fcc Cu."], "structure": {"cell": {"a": 3.236, "c": 6.477}, "sites": [["Hf", "2g", 0, 0, 0.2519], ["Rh", "1c", 0.5, 0.5, 0], ["Cu", "1d", 0.5, 0.5, 0.5]], "relaxed_in": "r²SCAN", "before_relaxation": {"source": "a calculated one from the Alexandria database", "space_group": "P4/mmm", "cell": {"a": 3.268, "c": 6.461}, "sites": [["Hf", "2g", 0, 0, 0.2513], ["Rh", "1c", 0.5, 0.5, 0], ["Cu", "1d", 0.5, 0.5, 0.5]]}}, "values": {"formation_energy_eV_per_atom": -0.494, "energy_above_hull_meV_per_atom": 67, "cohesive_energy_eV_per_atom": 6.01, "band_gap_eV": 0.0, "states_at_fermi_level_per_eV_per_atom": 0.98, "unenhanced_sommerfeld_coefficient_mJ_per_K2_per_mol_of_atoms": 2.31, "density_g_per_cm3": 12.81, "volume_Å3_per_atom": 16.96, "magnetic_order": "none", "formation_energy_with_spin_orbit_eV_per_atom": -0.5, "band_gap_with_spin_orbit_eV": 0.0, "states_at_fermi_level_with_spin_orbit_per_eV_per_atom": 0.97, "dimensions_of_bonding": 3, "is_polar": false, "nearest_neighbours_Å": {"Hf–Cu": 2.8, "Hf–Rh": 2.81}, "neighbours": {"Hf": "4 Cu at 2.80 Å, 4 Rh at 2.81 Å and 6 Hf (1 at 3.21, 4 at 3.24 and 1 at 3.26 Å)", "Rh": "8 Hf at 2.81 Å, 4 Rh at 3.24 Å and 2 Cu at 3.24 Å", "Cu": "8 Hf at 2.80 Å, 4 Cu at 3.24 Å and 2 Rh at 3.24 Å"}, "lowest_mixture_of_other_formulas": [{"formula": "HfRh", "space_group": "Cmcm", "share_of_atoms": 0.5, "formation_energy_eV_per_atom": -0.946, "structure_is_by_analogy": true}, {"formula": "Hf7Cu10", "space_group": "Cmce", "share_of_atoms": 0.327, "formation_energy_eV_per_atom": -0.19, "structure_is_from": "the Materials Project"}, {"formula": "Hf2Cu", "space_group": "I4/mmm", "share_of_atoms": 0.173, "formation_energy_eV_per_atom": -0.153, "structure_is_from": "the Materials Project"}], "energy_above_that_mixture_meV_per_atom": 67}, "notes_on_the_results": {"notes": ["Another structure of this formula, one from the Materials Project in space group Fm-3m, lies 7 meV per atom above the crystal.", "No lower state came from starting with parallel or opposed spins."]}, "run_times": {"relaxation_and_ground_state": ["The learned potential PET-MAD, first guess at the structure, which DFT may not use (4 atoms): 15 s on 4 vCPUs (AMD EPYC).", "r²SCAN single point, 16 runs: from 6 s (4 atoms, 486 k-points, light settings) to 23 s (8 atoms, 256 k-points, spin-polarised, light settings) on 4 vCPUs (Intel Xeon), summing to 3.9 min.", "r²SCAN relaxation (4 atoms, 512 k-points, 5 steps): 25 s on 4 vCPUs (Intel Xeon).", "r²SCAN relaxation (4 atoms, 3,150 k-points, 6 steps): 10 s on 16 vCPUs (AMD EPYC).", "r²SCAN single point with band energies (4 atoms, 648 k-points, bands at 269 k-points): 17 s on 4 vCPUs (Intel Xeon).", "r²SCAN single point with density of states (4 atoms, 2,000 k-points): 27 s on 4 vCPUs (Intel Xeon).", "r²SCAN+SOC single point with density of states (4 atoms, 2,000 k-points): 10 s on 16 vCPUs (AMD EPYC).", "Together these used 26 vCPU-minutes."]}}